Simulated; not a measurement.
{"formula": "Ag2CdSiS4", "space_group": "Pmn2_1", "property": "point defect", "of": {"defect": "Ag vacancy"}, "method": {"name": "DD-RSH-CAM supercell at one k-point, with the atoms held where r²SCAN left them after a search in PBEsol, and corrected for its size", "program": "VASP 6.6.1, with our DFT code for the band gap and the permittivities, and pydefect 0.10.1 for the correction", "known_error": "This sort of defect wasn't checked systematically, but donors' levels deeper than 0.1 eV were 0.4 eV from measured ones on average, and anion vacancies' 0.2 eV."}, "notes": ["Charges from +1 to −1 were calculated, in a supercell of 48 atoms whose images lie 9.7 Å apart. There, at one mean-value k-point, away from Γ, VASP relaxed eight defect structures with PBEsol, and then, with r²SCAN, the best at each charge that the defect held. A relaxation stops, often at its first step in the second functional, once it is predicted to gain under 4 meV more in the first or 8 meV in the second, and that gain is counted. One that runs out of steps may have up to 50 meV left. The size correction (after Kumagai and Oba) uses a static permittivity of 8.1 to 9.3 by axis.", "Only the nearest neighbours are listed, so longer bonds may be left out.", "The remaining notes are on the crystal's structure and ground state.", "r²SCAN puts Cu's and Ag's filled d levels too high, so such a compound's gap is typically 0.6 to 1.1 eV too narrow, and can close."], "caution": "Some of these results are doubtful; see the notes after them.", "structure": {"cell": {"a": 7.649, "b": 7.043, "c": 6.607}, "sites": [["Ag", "4b", 0.2397, 0.1732, 0], ["Cd", "2a", 0, 0.3631, 0.4813], ["Si", "2a", 0, 0.6766, 0.9833], ["S", "2a", 0, 0.3945, 0.8677], ["S", "2a", 0, 0.6814, 0.3056], ["S", "4b", 0.2263, 0.828, 0.8799]], "relaxed_in": "r²SCAN", "starting_structure": "a calculated one from the Materials Cloud three-dimensional crystals database, as copied in the data set Massive Atomic Diversity"}, "values": {"host_band_gap_eV": 2.74, "stable_charges": [1, -1], "transition_levels": [{"charges": "+1/-1", "above_valence_band_eV": 0.44, "below_conduction_band_eV": 2.3}]}, "ground_state": {"method": "r²SCAN", "program": "our DFT code", "energy_above_hull_meV_per_atom": 0, "magnetic_order": "none"}, "notes_on_the_results": {"notes": ["VASP then ran DD-RSH-CAM on three of the defect's structures and on the perfect cell, with the atoms held. Those are the states that were stable in r²SCAN or might become so, and the hybrid hasn't tested any other charge. The valence-band top is the perfect cell's highest level, moved by r²SCAN's step from its k-point to the true top, and the gap of 2.7 eV is DD-RSH-CAM's by our DFT code. DD-RSH-CAM's share of exact exchange falls from 100% at short range to 17% at long range, which is the inverse of the crystal's electronic permittivity, and is half way between at 0.4 Å.", "As the Fermi level rises through the gap, the defect's charge goes from +1 to −1. (+1/−1) lies 0.44 eV above the valence-band top and 2.30 eV below the conduction-band bottom. It takes more than one electron at once (negative U), and there the charge 0 lies 0.22 eV higher.", "Counting from the valence-band top, the study from r²SCAN's energies, in HSE06's gap of 2.2 eV, has (0/−1) not settled.", "At a charge of −1, its 4 nearest S (at first 2.52 to 2.58 Å away) move about 0.15 Å inwards. At a charge of +1, one Ag atom nearby moves 1.0 Å away from the site, and then has 3 S at 2.48 to 2.72 Å, while one other Ag atom moves 0.6 Å away from the site."]}, "run_times": {"this_property": ["Our DFT code, r²SCAN DFPT permittivity and Born charges with their ground state (16 atoms, 48 k-points, further k-points of its own for the field's response): 63 s on 16 vCPUs (AMD EPYC).", "Our DFT code, RPA@r²SCAN dielectric matrix at one q-point with its ground state (16 atoms, 2 k-points, 1,485 empty bands, 150 eV screening cutoff): 40 s on 16 vCPUs (AMD EPYC).", "Our DFT code, DD-RSH-CAM single point (16 atoms, 36 k-points): 2.2 min on 16 vCPUs (AMD EPYC).", "Our DFT code, r²SCAN single point (16 atoms, 36 k-points): 16 s on 4 vCPUs (AMD EPYC).", "Our DFT code, HSE06 single point (16 atoms, 36 k-points): 73 s on 16 vCPUs (AMD EPYC).", "Our DFT code, r²SCAN single point with band energies (16 atoms, 54 k-points, bands at 4 k-points): 20 s on 4 vCPUs (AMD EPYC).", "Our DFT code, r²SCAN DFPT Γ-point phonons, permittivity and Born charges with their ground state (16 atoms, 48 k-points, further k-points of its own for the field's response): 98 s on 16 vCPUs (AMD EPYC).", "pydefect, finite-size charge corrections, 13 runs: 2 s each on 4 vCPUs, summing to 26 s.", "Its runs, timed or not, include those on the perfect crystal, and the semilocal search for the defect's structures."]}}